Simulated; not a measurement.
{"series": "ZnS with 20 X on cation sites, in a cell of 48 formula units, stress-free", "what_changes": "the element X", "about": "These values are gathered from the members' own records, and the series may have further members that aren't given here. A pair of members is compared in the methods that have both. The methods disagree on it if two put it in opposite orders, each by more than any stated margin, and it's otherwise too close to tell if one is within that margin. Signs are counted likewise. A percentage is null where the mean size is within the margin. Agreement between methods doesn't show that they're right.", "quantities": [{"quantity": "the rock salt phase's energy over the wurtzite phase's, in meV per formula unit", "methods_and_checks": ["DFT, from structures that the learned potential PET-MAD proposed. Each semilocal functional has its own relaxations, and any other method is a single point on those of r²SCAN+rVV10. Rock salt's cations are always quasi-random. The nearest checks against measurements follow, for r²SCAN+rVV10. The dopant's share past which rock salt is lower than wurtzite, against where it first appears in films: 33% off on 4 values (mark 25%). This missed our marks. It's 49% against 35 to 40% in AlScN, 37% against 58% in ZnMgO, and 19% against 30% in AlCrN."], "members": [{"member": "Mg", "r²SCAN+rVV10": 278.9, "r²SCAN": 338.0, "PBEsol": 255.6, "LDA": 251.4, "HSE06": 353.4}, {"member": "Ca", "note": "Its own record lists a doubt. In r²SCAN, the rock salt phase distorted past our own limit of 0.40 Å rms. In PBEsol, the rock salt phase distorted past our own limit of 0.40 Å rms.", "r²SCAN+rVV10": 40.1, "LDA": 36.8, "HSE06": 105.9}, {"member": "Cd", "note": "Its own record lists a doubt. In r²SCAN, the rock salt phase distorted past our own limit of 0.40 Å rms. In PBEsol, the rock salt phase distorted past our own limit of 0.40 Å rms.", "r²SCAN+rVV10": 343.1, "LDA": 359.9, "HSE06": 439.0}], "agreement": {"margin": 2.0, "all methods": {"on_each_member's_sign": {"agree": 3, "disagree": 0}, "on_each_pair's_order": {"agree": 3, "disagree": 0}}, "LDA against r²SCAN+rVV10": {"on_each_member's_sign": {"agree": 3, "disagree": 0}, "on_each_pair's_order": {"agree": 3, "disagree": 0}, "mean_difference": -4.67, "mean_absolute_difference_as_percent_of_the_mean_size": 7.2, "mean_absolute_difference_in_changes_between_members_as_percent_of_their_mean_size": 14.6}, "HSE06 against r²SCAN+rVV10": {"on_each_member's_sign": {"agree": 3, "disagree": 0}, "on_each_pair's_order": {"agree": 3, "disagree": 0}, "mean_difference": 78.7, "mean_absolute_difference_as_percent_of_the_mean_size": 35.7, "mean_absolute_difference_in_changes_between_members_as_percent_of_their_mean_size": 9.9}}}, {"quantity": "the wurtzite phase's gap, in eV", "methods_and_checks": ["DFT, from structures that the learned potential PET-MAD proposed. Each semilocal functional has its own relaxations, and any other method is a single point on those of r²SCAN+rVV10. The gap counts a defect's level. The nearest checks against measurements follow. The HSE06 gap, against AlScN, AlBN, AlYN and ZnMgO films: 12% off on 13 values (mark 10%); the changes are 39% off; 7 of 8 go the right way. This missed our marks."], "members": [{"member": "Mg", "r²SCAN+rVV10": 3.23, "r²SCAN": 3.24, "PBEsol": 2.56, "LDA": 2.59, "HSE06": 3.87}, {"member": "Ca", "r²SCAN+rVV10": 2.68, "r²SCAN": 2.72, "PBEsol": 2.16, "LDA": 2.11, "HSE06": 3.34}, {"member": "Cd", "r²SCAN+rVV10": 2.12, "r²SCAN": 2.14, "PBEsol": 1.57, "LDA": 1.55, "HSE06": 2.79}], "agreement": {"margin": 0.03, "all methods": {"on_each_member's_sign": {"agree": 3, "disagree": 0}, "on_each_pair's_order": {"agree": 3, "disagree": 0}}, "r²SCAN against r²SCAN+rVV10": {"on_each_member's_sign": {"agree": 3, "disagree": 0}, "on_each_pair's_order": {"agree": 3, "disagree": 0}, "mean_difference": 0.0233, "mean_absolute_difference_as_percent_of_the_mean_size": 0.9, "mean_absolute_difference_in_changes_between_members_as_percent_of_their_mean_size": 2.7}, "PBEsol against r²SCAN+rVV10": {"on_each_member's_sign": {"agree": 3, "disagree": 0}, "on_each_pair's_order": {"agree": 3, "disagree": 0}, "mean_difference": -0.58, "mean_absolute_difference_as_percent_of_the_mean_size": 21.7, "mean_absolute_difference_in_changes_between_members_as_percent_of_their_mean_size": 13.5}, "LDA against r²SCAN+rVV10": {"on_each_member's_sign": {"agree": 3, "disagree": 0}, "on_each_pair's_order": {"agree": 3, "disagree": 0}, "mean_difference": -0.593, "mean_absolute_difference_as_percent_of_the_mean_size": 22.2, "mean_absolute_difference_in_changes_between_members_as_percent_of_their_mean_size": 6.3}, "HSE06 against r²SCAN+rVV10": {"on_each_member's_sign": {"agree": 3, "disagree": 0}, "on_each_pair's_order": {"agree": 3, "disagree": 0}, "mean_difference": 0.657, "mean_absolute_difference_as_percent_of_the_mean_size": 24.5, "mean_absolute_difference_in_changes_between_members_as_percent_of_their_mean_size": 2.7}}}, {"quantity": "the barrier to uniform reversal by the layered hexagonal structure, in meV per formula unit", "methods_and_checks": ["DFT, from structures that the learned potential PET-MAD proposed. Each semilocal functional has its own relaxations, and any other method is a single point on those of r²SCAN+rVV10. A barrier is its top over the starting state, so it leaves out the larger climb from any lower structure on the way. Barriers have no measured values. The nearest checks against measurements follow, for r²SCAN+rVV10. The steepest slope of a uniform reversal's energy against its polarisation, in stress-free cells, against alloy films' coercive fields: 4.0 times as large on 9 values (mark 50%). This missed our marks. In clamped AlScN it's 6 times. Films switch by nuclei and moving walls. That slope's relative changes, against those of coercive fields: the changes are 39% off; 12 of 14 go the right way. This met our marks."], "members": [{"member": "Mg", "r²SCAN+rVV10": 228.7, "r²SCAN": 236.6, "PBEsol": 208.5, "LDA": 218.9, "HSE06": 228.7}, {"member": "Ca", "note": "No value, as the reversed state stayed reversed, but distorted past our own limit of 0.40 Å rms."}, {"member": "Cd", "r²SCAN+rVV10": 273.3, "r²SCAN": 278.0, "PBEsol": 272.9, "LDA": 288.0, "HSE06": 279.2}], "agreement": {"margin": 2.0, "all methods": {"on_each_member's_sign": {"agree": 2, "disagree": 0}, "on_each_pair's_order": {"agree": 1, "disagree": 0}}, "r²SCAN against r²SCAN+rVV10": {"on_each_member's_sign": {"agree": 2, "disagree": 0}, "on_each_pair's_order": {"agree": 1, "disagree": 0}, "mean_difference": 6.3, "mean_absolute_difference_as_percent_of_the_mean_size": 2.5, "mean_absolute_difference_in_changes_between_members_as_percent_of_their_mean_size": 7.2}, "PBEsol against r²SCAN+rVV10": {"on_each_member's_sign": {"agree": 2, "disagree": 0}, "on_each_pair's_order": {"agree": 1, "disagree": 0}, "mean_difference": -10.3, "mean_absolute_difference_as_percent_of_the_mean_size": 4.1, "mean_absolute_difference_in_changes_between_members_as_percent_of_their_mean_size": 44.4}, "LDA against r²SCAN+rVV10": {"on_each_member's_sign": {"agree": 2, "disagree": 0}, "on_each_pair's_order": {"agree": 1, "disagree": 0}, "mean_difference": 2.45, "mean_absolute_difference_as_percent_of_the_mean_size": 4.9, "mean_absolute_difference_in_changes_between_members_as_percent_of_their_mean_size": 54.9}, "HSE06 against r²SCAN+rVV10": {"on_each_member's_sign": {"agree": 2, "disagree": 0}, "on_each_pair's_order": {"agree": 1, "disagree": 0}, "mean_difference": 2.95, "mean_absolute_difference_as_percent_of_the_mean_size": 1.2, "mean_absolute_difference_in_changes_between_members_as_percent_of_their_mean_size": 13.2}}}, {"quantity": "the barrier on the lowest free path found, in meV per formula unit", "methods_and_checks": ["DFT, from structures that the learned potential PET-MAD proposed. Each semilocal functional has its own relaxations, and any other method is a single point on those of r²SCAN+rVV10. A barrier is its top over the starting state, so it leaves out the larger climb from any lower structure on the way. On a free path the rows of atoms needn't reverse in step, so its barrier depends on the cell's size. The main method is r²SCAN+rVV10. The other methods have only the saddle that is highest in the main one. Barriers have no measured values. The nearest checks against measurements follow, for r²SCAN+rVV10. The steepest slope of a uniform reversal's energy against its polarisation, in stress-free cells, against alloy films' coercive fields: 4.0 times as large on 9 values (mark 50%). This missed our marks. In clamped AlScN it's 6 times. Films switch by nuclei and moving walls. That slope's relative changes, against those of coercive fields: the changes are 39% off; 12 of 14 go the right way. This met our marks."], "members": [{"member": "Mg", "r²SCAN+rVV10": 70.4, "r²SCAN": 64.8, "PBEsol": 64.5, "LDA": 71.4, "HSE06": 60.0}, {"member": "Ca", "note": "No value, for a reason that its own record gives."}, {"member": "Cd", "r²SCAN+rVV10": 78.5, "r²SCAN": 70.4, "PBEsol": 70.5, "LDA": 80.0, "HSE06": 63.6}], "agreement": {"margin": 2.0, "all methods": {"on_each_member's_sign": {"agree": 2, "disagree": 0}, "on_each_pair's_order": {"agree": 1, "disagree": 0}}, "r²SCAN against r²SCAN+rVV10": {"on_each_member's_sign": {"agree": 2, "disagree": 0}, "on_each_pair's_order": {"agree": 1, "disagree": 0}, "mean_difference": -6.85, "mean_absolute_difference_as_percent_of_the_mean_size": 9.2, "mean_absolute_difference_in_changes_between_members_as_percent_of_their_mean_size": 30.9}, "PBEsol against r²SCAN+rVV10": {"on_each_member's_sign": {"agree": 2, "disagree": 0}, "on_each_pair's_order": {"agree": 1, "disagree": 0}, "mean_difference": -6.95, "mean_absolute_difference_as_percent_of_the_mean_size": 9.3, "mean_absolute_difference_in_changes_between_members_as_percent_of_their_mean_size": 25.9}, "LDA against r²SCAN+rVV10": {"on_each_member's_sign": {"agree": 2, "disagree": 0}, "on_each_pair's_order": {"agree": 1, "disagree": 0}, "mean_difference": 1.25, "mean_absolute_difference_as_percent_of_the_mean_size": 1.7, "mean_absolute_difference_in_changes_between_members_as_percent_of_their_mean_size": 6.2}, "HSE06 against r²SCAN+rVV10": {"on_each_member's_sign": {"agree": 2, "disagree": 0}, "on_each_pair's_order": {"agree": 1, "disagree": 0}, "mean_difference": -12.7, "mean_absolute_difference_as_percent_of_the_mean_size": 17.0, "mean_absolute_difference_in_changes_between_members_as_percent_of_their_mean_size": 55.6}}}, {"quantity": "the polarisation that reverses by the layered hexagonal structure, in μC/cm²", "methods_and_checks": ["DFT, from structures that the learned potential PET-MAD proposed. Each semilocal functional has its own relaxations, and any other method is a single point on those of r²SCAN+rVV10. The nearest checks against measurements follow, for r²SCAN+rVV10. The polarisation, against the remanent one of AlScN, AlBN, AlYN, AlGdN, GaScN and ZnMgO films: 7% off on 15 values (mark 10%); the changes are 37% off; 6 of 6 go the right way. This met our marks."], "members": [{"member": "Mg", "r²SCAN+rVV10": 60.4, "r²SCAN": 59.9, "PBEsol": 60.4, "LDA": 61.9}, {"member": "Ca", "note": "No value, as the reversed state stayed reversed, but distorted past our own limit of 0.40 Å rms."}, {"member": "Cd", "r²SCAN+rVV10": 59.4, "r²SCAN": 58.7, "PBEsol": 59.7, "LDA": 61.3}], "agreement": {"margin": 0.3, "all methods": {"on_each_member's_sign": {"agree": 2, "disagree": 0}, "on_each_pair's_order": {"agree": 1, "disagree": 0}}, "r²SCAN against r²SCAN+rVV10": {"on_each_member's_sign": {"agree": 2, "disagree": 0}, "on_each_pair's_order": {"agree": 1, "disagree": 0}, "mean_difference": -0.6, "mean_absolute_difference_as_percent_of_the_mean_size": 1.0, "mean_absolute_difference_in_changes_between_members_as_percent_of_their_mean_size": 20.0}, "PBEsol against r²SCAN+rVV10": {"on_each_member's_sign": {"agree": 2, "disagree": 0}, "on_each_pair's_order": {"agree": 1, "disagree": 0}, "mean_difference": 0.15, "mean_absolute_difference_as_percent_of_the_mean_size": 0.3, "mean_absolute_difference_in_changes_between_members_as_percent_of_their_mean_size": 30.0}, "LDA against r²SCAN+rVV10": {"on_each_member's_sign": {"agree": 2, "disagree": 0}, "on_each_pair's_order": {"agree": 1, "disagree": 0}, "mean_difference": 1.7, "mean_absolute_difference_as_percent_of_the_mean_size": 2.8, "mean_absolute_difference_in_changes_between_members_as_percent_of_their_mean_size": 40.0}}}]}